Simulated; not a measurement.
{"formula": "Ga2O3", "crystal": "α-Ga2O3", "space_group": "R-3c", "property": "how much a point defect lowers the lattice thermal conductivity", "of": {"defect": "Mn on Ga's site", "site": "12c (0, 0, 0.1448)", "charge": 1, "unpaired_electrons": 3, "guest's_distance_from_that_site_in_r²SCAN_Å": 0.12, "masses_amu": {"Mn": 54.9, "Ga": 69.7}, "1e20_per_cm3_as_percent_of_the_atoms": 0.097}, "series": ["Defects on Ga's site in α-Ga2O3, at a charge of +1, as scatterers of heat", "Mn on Ga's site in α-Ga2O3, at each charge, as a scatterer of heat", "Mn on Ga's site in different crystals, at a charge of +1, as a scatterer of heat"], "method": {"programs": "VASP 6.6.1 for the forces, phono3py 4.13 for three-phonon scattering and the Boltzmann equation, FourPhonon 1.3 for four-phonon scattering, and our own scripts for the sum over the three lowest branches, isotope scattering (by Tamura's formula), relaxations, force constants and T-matrix", "steps": ["The defect's spin and starting structure were taken from a separate search of ours in VASP, among several structures. By that search's energies in r²SCAN, set against HSE06's band edges, this is its stable charge for Fermi levels from 0.41 to 3.04 eV above the valence-band top, in a gap of 4.64 eV.", "It was relaxed in r²SCAN in supercells of 80 and 160 sites, and from r²SCAN's structure in HSE06 and in PBEsol in 80, each at that method's own lattice constants, in a uniform background charge, with its spin held. Its distances and stretching constants are given for the large supercell in r²SCAN, and for the small one in the other two. ", "In each of those, force constants were calculated for the guest and its first neighbours, and for any far-moved or spin-bearing atoms and their neighbours, by moves of ±0.02 Å, with symmetry used for equivalent atoms. In r²SCAN's small supercell that was done for the nearest 11 atoms, out to about the second neighbours, and every method takes the outer ones' part from there. HSE06 and PBEsol take the change from the small supercell to the large one from r²SCAN. Further out, to about 8 Å, the change in the force constants comes from the defect's strain and the pure crystal's third-order constants.", "Each phonon's rate of scattering is the T-matrix's, which holds to all orders for one defect in an endless crystal (after Mingo and others, 2010). It's averaged over the defect's orientations, multiplied by the concentration, and added to the phonon's other rates. A rate that is given for a frequency is a weighted mean over the phonons within about 12% of it, each scaled to it as the fourth power (or within about 20% and as the square, for the pure crystal's). So near a sharp resonance it can be far from the rate at that very frequency. Mass and bonds interfere, so their separate parts don't add up to the whole. A resonance here is a frequency at which one scattering channel's phase shift rises through an odd multiple of π/2, where that channel scatters as strongly as it can. It may be sharp or very broad, and is counted only if the shift goes on by at least 0.1π before it falls back. The shifts are found with the crystal's spectrum smoothed over about 0.2% of its highest frequency, so a resonance that needs a sharper feature of that spectrum, such as a flat band's edge, isn't counted. In 200 tests on coarser grids of frequencies and wavevectors, 96% gave the same result within 3%. In the others the lowest resonance moved by up to 60%, or was found on only one grid.", "The pure crystal was relaxed in each method, at 0 K and with no thermal expansion. HSE06's was relaxed in r²SCAN with the hybrid's change in the forces and stress added, as found in a supercell of 80 atoms.", "Its harmonic force constants come from moving each atom by ±0.02 Å, in r²SCAN in a supercell of 160 atoms. HSE06's and PBEsol's are those, plus the method's own difference from r²SCAN in 80 atoms. Each supercell has one k-point, away from Γ, and a cutoff of 420 eV. The dipoles' long-range part has VASP's Born charges in PBEsol, and the electronic permittivity in r²SCAN from our DFT code. It's multiplied by 1.05 in HSE06 and 0.90 in PBEsol, as fitted to their distant force constants.", "Its third- and fourth-order constants were fitted to the forces in small, randomly shaken supercells, in r²SCAN and in PBEsol. HSE06 has no fit of its own. It takes r²SCAN's, with the third order multiplied by 0.96, the ratio of the two methods' cubic forces in one shaken supercell.", "The conductivity is the lattice's alone, with three-phonon, four-phonon and natural isotope scattering, and is a mean over directions unless one is named. Relaxation times were summed over a mesh of 2,535 wavevectors, except in the three lowest branches, which our own script summed over 6,000 distinct ones that crowd towards Γ. There the three- and four-phonon rates are interpolated, with the three-phonon ones near Γ calculated on meshes two and four times as fine. For longer waves than were calculated, both are taken to fall as the square of the frequency. What the full solution of the Boltzmann equation adds to the relaxation times' result was taken from a mesh of 441 wavevectors, and the tunnelling between branches was added."], "known_error": "This method missed our pass mark against measurements at 300 K. For 11 impurities that give few free carriers, r²SCAN's added thermal resistivity is typically off by a factor of 1.6, either way, where the mark was 1.5. The worst three are off by 2.5 to 3, and the conductivity itself typically by 22%. Of 21 pairs of their samples that differ clearly, 15 are in the right order. A twelfth impurity gave no result. No oxide is in that check. It's much worse for dopants that give free carriers. For five in Si, 3C-SiC and GaN, the measured added resistivity is typically four times r²SCAN's, and can be far more, probably because the carriers' own scattering is left out. So these values aren't those of a crystal with that many free carriers. The change in the force constants is cut off beyond the nearest atoms, in every method alike. Against r²SCAN's own forces for a frozen sound wave, on ten dopants, that put the bonds' part of the scattering off by about 10% in the middle of the acoustic band, and by a typical factor of 1.5 (2.7 at worst) at the lowest frequencies tested, either way. Against published calculations of 12 defects, r²SCAN's added resistivity is within 40% for nine. For three shallow dopants it's about two to four times smaller than theirs, which we haven't explained."}, "results": {"r²SCAN": {"mean_conductivity_at_300_K_without_free_carriers_W_per_m_K": {"pure": 16.2, "1e17 per cm³": 16.2, "1e18 per cm³": 16.2, "1e19 per cm³": 16.1, "1e20 per cm³": 15.6, "1e21 per cm³": 12.7}, "defects_per_cm3_that_lower_it_by": {"a tenth": 3.4e+20, "half": "over 1e21"}, "with_1e20_defects_per_cm3": {"fall_at_300_K_percent": 3.4, "added_thermal_resistivity_at_300_K_m_K_per_kW": 2.2, "conductivity_at_300_K_with_part_of_the_scattering_W_per_m_K": {"the change of mass alone": 16.1, "the change of the bonds alone": 15.7}, "other_conductivities_W_per_m_K": {"across c, at 300 K": {"pure": 16.4, "with_defects": 15.9}, "along c, at 300 K": {"pure": 15.7, "with_defects": 15.1}, "at 200 K": {"pure": 28.0, "with_defects": 26.3}, "at 400 K": {"pure": 11.6, "with_defects": 11.3}, "at 600 K": {"pure": 7.45, "with_defects": 7.35}, "with boundaries that limit free paths to 20 nm, at 300 K": {"pure": 5.98, "with_defects": 5.76}, "with boundaries that limit free paths to 100 nm, at 300 K": {"pure": 9.24, "with_defects": 8.84}, "with boundaries that limit free paths to 1000 nm, at 300 K": {"pure": 13.1, "with_defects": 12.6}}, "below_which_half_of_the_heat_is_carried_by_relaxation_times_at_300_K": {"frequency_THz": {"pure": 2.6}, "free_path_nm": {"pure": 65}}, "mean_scattering_rates_of_phonons_at_300_K_per_ns": {"1.5 THz": {"by_the_defects": 0.27, "by_their_mass_alone": 0.011, "by_their_bonds_alone": 0.26, "in_the_pure_crystal": 40}, "2 THz": {"by_the_defects": 1.0, "by_their_mass_alone": 0.037, "by_their_bonds_alone": 0.99, "in_the_pure_crystal": 70}, "3 THz": {"by_the_defects": 8.2, "by_their_mass_alone": 0.25, "by_their_bonds_alone": 8.2, "in_the_pure_crystal": 180}, "4 THz": {"by_the_defects": 37, "by_their_mass_alone": 1.6, "by_their_bonds_alone": 37, "in_the_pure_crystal": 370}, "6 THz": {"by_the_defects": 31, "by_their_mass_alone": 4.8, "by_their_bonds_alone": 24, "in_the_pure_crystal": 420}, "8 THz": {"by_the_defects": 54, "by_their_mass_alone": 7.0, "by_their_bonds_alone": 48, "in_the_pure_crystal": 850}}}, "lowest_resonance": "none up to 8.6 THz, below which over 90% of the pure crystal's heat is carried", "the_guest's_neighbours": [{"to": "3 O", "distance_Å": 1.89, "stretching_constant_eV_per_Å2": 7.5}, {"to": "3 O", "distance_Å": 1.96, "stretching_constant_eV_per_Å2": 4.7}], "Ga's_neighbours_in_the_pure_crystal": [{"to": "3 O", "distance_Å": 1.93, "stretching_constant_eV_per_Å2": 6.8}, {"to": "3 O", "distance_Å": 2.07, "stretching_constant_eV_per_Å2": 1.5}], "principal_stiffnesses_against_moving_that_atom_alone_eV_per_Å2": {"Mn": [27.1, 29.1, 29.1], "Ga in the pure crystal": [15.2, 19.5, 19.5]}}, "HSE06": {"mean_conductivity_at_300_K_without_free_carriers_W_per_m_K": {"pure": 14.6, "1e17 per cm³": 14.6, "1e18 per cm³": 14.6, "1e19 per cm³": 14.5, "1e20 per cm³": 14.0, "1e21 per cm³": 11.3}, "defects_per_cm3_that_lower_it_by": {"a tenth": 3.3e+20, "half": "over 1e21"}, "with_1e20_defects_per_cm3": {"fall_at_300_K_percent": 3.6, "added_thermal_resistivity_at_300_K_m_K_per_kW": 2.5, "conductivity_at_300_K_with_part_of_the_scattering_W_per_m_K": {"the change of mass alone": 14.5, "the change of the bonds alone": 14.1}, "other_conductivities_W_per_m_K": {"across c, at 300 K": {"pure": 14.7, "with_defects": 14.2}, "along c, at 300 K": {"pure": 14.4, "with_defects": 13.8}, "at 200 K": {"pure": 24.8, "with_defects": 23.3}, "at 400 K": {"pure": 10.4, "with_defects": 10.2}, "at 600 K": {"pure": 6.83, "with_defects": 6.73}, "with boundaries that limit free paths to 20 nm, at 300 K": {"pure": 5.68, "with_defects": 5.47}, "with boundaries that limit free paths to 100 nm, at 300 K": {"pure": 8.57, "with_defects": 8.2}, "with boundaries that limit free paths to 1000 nm, at 300 K": {"pure": 11.9, "with_defects": 11.4}}, "below_which_half_of_the_heat_is_carried_by_relaxation_times_at_300_K": {"frequency_THz": {"pure": 2.6}, "free_path_nm": {"pure": 58}}, "mean_scattering_rates_of_phonons_at_300_K_per_ns": {"1.5 THz": {"by_the_defects": 0.36, "by_their_mass_alone": 0.011, "by_their_bonds_alone": 0.35, "in_the_pure_crystal": 47}, "2 THz": {"by_the_defects": 1.4, "by_their_mass_alone": 0.039, "by_their_bonds_alone": 1.4, "in_the_pure_crystal": 82}, "3 THz": {"by_the_defects": 12, "by_their_mass_alone": 0.27, "by_their_bonds_alone": 12, "in_the_pure_crystal": 220}, "4 THz": {"by_the_defects": 39, "by_their_mass_alone": 1.7, "by_their_bonds_alone": 38, "in_the_pure_crystal": 420}, "6 THz": {"by_the_defects": 33, "by_their_mass_alone": 4.8, "by_their_bonds_alone": 27, "in_the_pure_crystal": 470}, "8 THz": {"by_the_defects": 58, "by_their_mass_alone": 6.8, "by_their_bonds_alone": 52, "in_the_pure_crystal": 980}}}, "lowest_resonance": "none up to 8.7 THz, below which over 90% of the pure crystal's heat is carried", "the_guest's_neighbours": [{"to": "3 O", "distance_Å": 1.88, "stretching_constant_eV_per_Å2": 6.9}, {"to": "3 O", "distance_Å": 1.95, "stretching_constant_eV_per_Å2": 4.6}], "Ga's_neighbours_in_the_pure_crystal": [{"to": "3 O", "distance_Å": 1.92, "stretching_constant_eV_per_Å2": 6.3}, {"to": "3 O", "distance_Å": 2.08, "stretching_constant_eV_per_Å2": 1.1}], "principal_stiffnesses_against_moving_that_atom_alone_eV_per_Å2": {"Mn": [28.1, 30.0, 30.0], "Ga in the pure crystal": [14.7, 19.1, 19.1]}}, "PBEsol": {"mean_conductivity_at_300_K_without_free_carriers_W_per_m_K": {"pure": 15.1, "1e17 per cm³": 15.1, "1e18 per cm³": 15.1, "1e19 per cm³": 15.0, "1e20 per cm³": 14.5, "1e21 per cm³": 11.7}, "defects_per_cm3_that_lower_it_by": {"a tenth": 3.2e+20, "half": "over 1e21"}, "with_1e20_defects_per_cm3": {"fall_at_300_K_percent": 3.7, "added_thermal_resistivity_at_300_K_m_K_per_kW": 2.5, "conductivity_at_300_K_with_part_of_the_scattering_W_per_m_K": {"the change of mass alone": 15.0, "the change of the bonds alone": 14.6}, "other_conductivities_W_per_m_K": {"across c, at 300 K": {"pure": 15.4, "with_defects": 14.9}, "along c, at 300 K": {"pure": 14.4, "with_defects": 13.8}, "at 200 K": {"pure": 26.0, "with_defects": 24.4}, "at 400 K": {"pure": 10.8, "with_defects": 10.5}, "at 600 K": {"pure": 6.99, "with_defects": 6.89}, "with boundaries that limit free paths to 20 nm, at 300 K": {"pure": 5.72, "with_defects": 5.5}, "with boundaries that limit free paths to 100 nm, at 300 K": {"pure": 8.75, "with_defects": 8.36}, "with boundaries that limit free paths to 1000 nm, at 300 K": {"pure": 12.3, "with_defects": 11.8}}, "below_which_half_of_the_heat_is_carried_by_relaxation_times_at_300_K": {"frequency_THz": {"pure": 2.5}, "free_path_nm": {"pure": 62}}, "mean_scattering_rates_of_phonons_at_300_K_per_ns": {"1.5 THz": {"by_the_defects": 0.34, "by_their_mass_alone": 0.013, "by_their_bonds_alone": 0.33, "in_the_pure_crystal": 43}, "2 THz": {"by_the_defects": 1.3, "by_their_mass_alone": 0.044, "by_their_bonds_alone": 1.3, "in_the_pure_crystal": 75}, "3 THz": {"by_the_defects": 13, "by_their_mass_alone": 0.31, "by_their_bonds_alone": 13, "in_the_pure_crystal": 200}, "4 THz": {"by_the_defects": 36, "by_their_mass_alone": 2.2, "by_their_bonds_alone": 35, "in_the_pure_crystal": 380}, "6 THz": {"by_the_defects": 35, "by_their_mass_alone": 5.1, "by_their_bonds_alone": 29, "in_the_pure_crystal": 420}, "8 THz": {"by_the_defects": 63, "by_their_mass_alone": 6.9, "by_their_bonds_alone": 58, "in_the_pure_crystal": 940}}}, "lowest_resonance": "none up to 8.4 THz, below which over 90% of the pure crystal's heat is carried", "the_guest's_neighbours": [{"to": "3 O", "distance_Å": 1.88, "stretching_constant_eV_per_Å2": 7.0}, {"to": "3 O", "distance_Å": 1.96, "stretching_constant_eV_per_Å2": 4.3}], "Ga's_neighbours_in_the_pure_crystal": [{"to": "3 O", "distance_Å": 1.93, "stretching_constant_eV_per_Å2": 6.1}, {"to": "3 O", "distance_Å": 2.08, "stretching_constant_eV_per_Å2": 1.3}], "principal_stiffnesses_against_moving_that_atom_alone_eV_per_Å2": {"Mn": [25.3, 27.5, 27.5], "Ga in the pure crystal": [13.8, 18.0, 18.0]}}}, "agreement": "At 300 K, 1e20 of these defects per cm³ lower the mean conductivity by 3.4% in r²SCAN, 3.6% in HSE06 and 3.7% in PBEsol. So the methods agree closely on the added resistivity, whose largest value is 1.15 times the smallest. Beside that of the Ga that it replaces, the guest's mean stiffness is 58% higher in r²SCAN, 66% higher in HSE06 and 62% higher in PBEsol. In every method the change of the bonds alone scatters more than that of mass. None of them has a resonance in the range that was searched.", "structure": {"host": {"cell_in_Å": {"r²SCAN": {"a": 4.996, "c": 13.465}, "HSE06": {"a": 4.986, "c": 13.454}, "PBEsol": {"a": 5.004, "c": 13.452}}, "sites_in_r²SCAN": [["Ga", "12c", 0.0, 0.0, 0.1448], ["O", "18e", 0.3033, 0.0, 0.25]], "starting_structure": "a measured one from the Crystallography Open Database"}, "the_guest's_place_in_r²SCAN_as_fractions_of_the_cell": [0.0, 0.0, 0.154], "nearby_atoms_in_r²SCAN_in_Å_from_the_guest_with_x_along_a_and_y_in_the_plane_of_a_and_b": [["Mn", 0.0, 0.0, 0.0], ["O", 0.92, 1.38, -0.9], ["O", -1.65, 0.1, -0.9], ["O", 0.74, -1.48, -0.9], ["O", 1.49, 0.0, 1.28], ["O", -0.75, 1.29, 1.28], ["O", -0.74, -1.29, 1.28], ["Ga", 0.0, 0.0, 2.79], ["Ga", -2.52, 1.45, 0.46], ["Ga", 0.0, -2.91, 0.46], ["Ga", 2.52, 1.45, 0.46]]}, "notes": {"on all the methods": ["These values are for this defect alone, spread at random, with no clusters or precipitates. The higher concentrations may be far more than the crystal can dissolve.", "A charged defect comes with free carriers or with other defects that balance its charge, and their own scattering is left out, as is any heat that carriers conduct. For a shallow dopant, the free carriers can scatter more than the dopant does.", "The charge's pull on the ions is included only within the supercell. In 16 tests in r²SCAN, carrying it on to 11 Å by Coulomb's law typically raised the added resistivity by about 10% (from −4 to +21%), so it's probably a little low here, unless other charges screen that pull. The rates at the lowest frequencies typically rose by half, and at most nearly threefold, while some others fell. In 56 more tests it moved the lowest resonance by over 10% in about a tenth, and at most by a factor of two.", "Scattering by the defect's spin, or by its hopping between equivalent distortions, is left out.", "Spin–orbit coupling is left out.", "In r²SCAN, the added resistivity at 1e20 per cm³ changes by 1.1% without the finest mesh of wavevectors, by relaxation times, and by 3.4% if the second neighbours' own force constants come from the strain alone.", "One of the pure crystal's shear moduli can be found from its long waves in two ways, which elasticity requires to agree. As speeds of sound, they differ by 13% in r²SCAN, probably from errors in the supercell's most distant force constants. ", "The pure crystal's own force constants and scattering rates were calculated once beforehand, in 842 core-hours, which the runs below leave out.", "VASP prints its BRMIX warning once in a charged cell's first, rough run, since that starts from neutral atoms' density. That one is harmless."]}, "run_times": ["r²SCAN relaxation in VASP, 2 runs (80 atoms): 600 to 4,682 s each on 16 vCPUs (AMD EPYC, Intel Xeon).", "r²SCAN force constants in VASP, 5 runs (80 atoms): 1,526 to 1,870 s each on 16 vCPUs (AMD EPYC, Intel Xeon).", "the change in the force constants, and the supercell's stability, 4 runs: 1 to 2 s each on 4 vCPUs (AMD EPYC, Intel Xeon).", "r²SCAN relaxation in VASP (160 atoms): 11,866 s on 32 vCPUs (AMD EPYC).", "r²SCAN force constants in VASP, 3 runs (160 atoms): 4,439 to 7,495 s each on 32 vCPUs (AMD EPYC).", "the T-matrix, and the Boltzmann equation in phono3py, 3 runs: 174 to 317 s each on 16 vCPUs (AMD EPYC, Intel Xeon).", "the scattering's phase shifts, for any resonances, 3 runs: 76 to 86 s each on 16 vCPUs (AMD EPYC, Intel Xeon).", "HSE06 relaxation in VASP (80 atoms): 2,260 s on 32 vCPUs (Intel Xeon).", "HSE06 single point, with the orbitals' phases, in VASP (80 atoms): 695 s on 32 vCPUs (AMD EPYC).", "HSE06 force constants in VASP, 3 runs (80 atoms): 4,267 to 4,538 s each on 32 vCPUs (AMD EPYC, Intel Xeon).", "PBEsol relaxation in VASP (80 atoms): 600 s on 16 vCPUs (Intel Xeon).", "PBEsol force constants in VASP (80 atoms): 2,449 s on 16 vCPUs (Intel Xeon)."]}